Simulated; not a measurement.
{"formula": "LiSrPuCl6", "space_group": "P-31c", "property": "effective masses", "method": {"name": "r²SCAN+rVV10 without spin–orbit coupling or phonons, as the bare bands' conductivity masses, averaged over each edge's carriers at 300 K", "program": "The DFT code and BoltzTraP2 26.3.1"}, "notes": ["A carrier's mass is the harmonic mean over directions.", "The distance to the next band is the least at one k-point, among the states within 0.1 eV of the edge.", "The masses are averaged over magnetic domains.", "A density-of-states mass is that of one band with both spins which would hold as many carriers.", "The moments are held in their order, which a real crystal may have lost at 300 K. Another order, even of nearly the same energy, can halve or double a heavy mass.", "Values are capped at 50 mₑ. A heavier mass is only rough, and the interpolation's noise can make it far too light.", "In reality an actinide's 5f bands are much changed by spin–orbit coupling and by correlation, which are left out, so the figures for any edge that is made of them are only a rough guide.", "The remaining notes are on the crystal's structure and ground state.", "A partly filled 5f shell has several states in r²SCAN, and a calculation can end in one that is up to 0.1 eV per atom above the lowest, with another gap and another ranking of the magnetic orders.", "r²SCAN puts the filled 5f levels of plutonium too high and the empty ones too low, so the real gap may be much wider than r²SCAN's, as it was by 1.5 to 2 eV in our tests of three dioxides.", "With spin–orbit coupling a gap in r²SCAN+rVV10 is usually too narrow, so it needn't be nearer the real one than the gap without.", "r²SCAN+rVV10 can choose the wrong magnetic order, or give one to a crystal that really has none."], "caution": "Some of these results are doubtful; see the notes after them.", "structure": {"cell": {"a": 6.758, "c": 12.477}, "sites": [["Li", "2c", "1/3", "2/3", 0.25], ["Sr", "2b", 0, 0, 0], ["Pu", "2d", "2/3", "1/3", 0.25], ["Cl", "12i", 0.0175, 0.3614, 0.1312]], "relaxed_in": "r²SCAN+rVV10", "starting_structure": "a calculated one from the Alexandria database"}, "values": {"electron_mass_mₑ": "over 50", "electron_masses_by_direction_mₑ": {"in the ab plane": "over 50", "along c": "over 50"}, "electron_density_of_states_mass_mₑ": 20, "effective_density_of_conduction_states_at_300_K_per_cm3": 2.2e+21, "conduction_bottom_at": "M", "distance_to_the_next_conduction_band_of_its_spin_eV": 0.0, "distance_to_the_conduction_bottom_of_the_other_spin_eV": 1.63, "hole_mass_mₑ": "over 50", "hole_masses_by_direction_mₑ": {"in the ab plane": "over 50", "along c": "over 50"}, "hole_density_of_states_mass_mₑ": 26, "effective_density_of_valence_states_at_300_K_per_cm3": 3.3e+21, "valence_top_at": "L", "distance_to_the_next_valence_band_of_its_spin_eV": 0.0, "distance_to_the_valence_top_of_the_other_spin_eV": 2.46}, "ground_state": {"method": "r²SCAN+rVV10", "program": "dft", "energy_above_hull_meV_per_atom": 59, "magnetic_order": "ferromagnetic", "kind_of_order_is_decided_in_this_method": false}, "notes_on_the_results": {"notes": ["Electrons, whose edge lies at M: 150 mₑ in the ab plane and 160 along c, with a harmonic mean of 150. Their density-of-states mass, that of one band with both spins which would hold as many carriers as all their valleys do, is 19.5 mₑ. At the edge's own wavevector, the next band of its spin lies 0.03 eV higher. Among the states within 0.1 eV of the edge, that vertical distance falls to zero. The other spin's edge lies about 1.63 eV higher.", "The valence band comes within 0.02 eV of its top at M too.", "Holes, whose edge lies at L: 1500 mₑ in the ab plane and 5000 along c, with a harmonic mean of 2000. Their band comes within 0.02 eV of that edge at M, where the gap counts as direct. Their density-of-states mass, that of one band with both spins which would hold as many carriers as all their valleys do, is 25.9 mₑ. Two bands of one spin meet at the edge, to within 5 meV. The other spin's edge lies about 2.46 eV lower.", "HSE06 puts the valence top at Γ, so the holes' masses may differ from these.", "The gap of these bands, 1.13 eV, is well under HSE06's, 3.66, so their edges may be other states than the real ones, or have other shapes.", "The interpolation failed our checks on a uniform k-mesh of 108 points, so these masses are from one of 300, with any finer points near the band edges.", "The remaining notes are on the crystal's structure and ground state.", "The ground state's moments on plutonium are the spins alone, without the orbital moments that spin–orbit coupling brings. The real moments on plutonium, and their order, may be quite different, or they may vanish.", "The magnetic order is undecided, since the lowest states are too close to rank with confidence.", "A distortion to a lower symmetry strains the crystal by up to 0.5% and shifts atoms by up to 0.01 Å, which is averaged out in the structure that is given."], "on_the_method": {"known_error": "We have no test on magnets or on bands as narrow as its electrons' and holes', whose masses depend strongly on the functional, and whose real carriers often hop as small polarons."}}, "run_times": {"this_property": ["r²SCAN+rVV10 single point with band energies, 9 runs (18 atoms, 96 k-points, spin-polarised): from 1.9 min (bands at 34 k-points) to 5.3 min (bands at 320 k-points) on 16 vCPUs (Intel Xeon), summing to 30 min.", "BoltzTraP2, band interpolation and Boltzmann transport, 2 runs (18 atoms, 10 bands): 4 s (34 irreducible k-points) and 9 s (119 irreducible k-points) on 4 vCPUs.", "Together these used 8.1 vCPU-hours."]}}